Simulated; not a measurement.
{"formula": "Ni3Pt12Al", "space_group": "P4/mmm", "property": "electric field gradients and quadrupole couplings", "method": {"name": "r²SCAN", "program": "dft", "known_error": "These runs use the DFT code's usual PAW data, as the ground state did."}, "notes": ["The gradients are for atoms at rest. Vzz is the tensor's principal value of largest size. A coupling is the size of eQVzz/h, for the isotope's tabulated quadrupole moment Q (Stone, IAEA, INDC(NDS)-0833, 2021). A site's number counts its element's sites in the structure's order.", "Spin–orbit coupling is left out, which can move the gradients at and beside Pt. In our tests it moved some heavy elements' by next to nothing, and Bi's in Bi₂Se₃ by over half.", "The gradients are those of the magnetic state, whose order, uneven filling of the orbitals or slight distortion can give a site a gradient or an asymmetry that the structure's symmetry forbids. Where it makes a site's atoms differ, the largest is given. An NQR line leaves out the hyperfine field of that order, which would split it.", "The remaining notes are on the crystal's structure and ground state.", "r²SCAN can give a metal moments that are too large, or that the real one lacks, and can choose the wrong order."], "caution": "Some of these results are doubtful; see the notes after them.", "structure": {"cell": {"a": 3.864, "c": 15.425}, "sites": [["Ni", "1a", 0, 0, 0], ["Ni", "2g", 0, 0, 0.2475], ["Pt", "1c", 0.5, 0.5, 0], ["Pt", "1d", 0.5, 0.5, 0.5], ["Pt", "2h", 0.5, 0.5, 0.2491], ["Pt", "4i", 0, 0.5, 0.1242], ["Pt", "4i", 0, 0.5, 0.3739], ["Al", "1b", 0, 0, 0.5]], "relaxed_in": "r²SCAN", "starting_structure": "a calculated one from the Alexandria database"}, "values": {"sites": {"Ni1": {"Vzz_1e21_V_per_m2": null}, "Ni2": {"Vzz_1e21_V_per_m2": null}, "Pt1": {"Vzz_1e21_V_per_m2": -2.31, "asymmetry": 0.0, "Vzz_axis": "along c"}, "Pt2": {"Vzz_1e21_V_per_m2": -11.4, "asymmetry": 0.0, "Vzz_axis": "along c"}, "Pt3": {"Vzz_1e21_V_per_m2": -2.72, "asymmetry": 0.0, "Vzz_axis": "along c"}, "Pt4": {"Vzz_1e21_V_per_m2": -2.76, "asymmetry": 0.34, "Vzz_axis": "at right angles to c"}, "Pt5": {"Vzz_1e21_V_per_m2": -7.05, "asymmetry": 0.12, "Vzz_axis": "at right angles to c"}, "Al": {"Vzz_1e21_V_per_m2": -0.22, "asymmetry": 0.0, "isotope": "27Al", "quadrupole_coupling_size_MHz": 0.791, "highest_NQR_line_MHz": 0.237}}}, "ground_state": {"method": "r²SCAN", "program": "dft", "energy_above_hull_meV_per_atom": 22, "magnetic_order": "antiferromagnetic"}, "notes_on_the_results": {"notes": ["In 10²¹ V/m², Vzz comes out as +1.2 (asymmetry 0.00) at Ni1 and +1.85 (asymmetry 0.00) at Ni2. That isn't given as a value, since it changes much with the k-points.", "At Pt1, a coarser mesh of k-points changes the gradient by 17%.", "At Pt3, a coarser mesh of k-points changes the gradient by 7%.", "At Pt4, a coarser mesh of k-points changes the gradient by 7%.", "By Löwdin's projections in the DFT code, Pt2's d orbitals hold 8.98 electrons, and dxy + dx²−y² − (dxz + dyz)/2 − dz² is +0.05, with z along the axis of Vzz; Pt4's d orbitals hold 8.96 electrons, and dxy + dx²−y² − (dxz + dyz)/2 − dz² is +0.09, with z along the axis of Vzz; Pt5's d orbitals hold 8.97 electrons, and dxy + dx²−y² − (dxz + dyz)/2 − dz² is +0.07, with z along the axis of Vzz. These counts move charge from anions to cations, so they compare only between sites with like neighbours, and to about 0.03 electron. A positive imbalance makes Vzz more positive, but uneven p orbitals, which aren't counted, often outweigh it.", "The gradient at Pt1, Pt2, Pt3, Pt4 and Pt5 is what is left of large parts that cancel.", "At Al, a coarser mesh of k-points may change the gradient by up to a quarter, or by 0.04 × 10²¹ V/m² where it is small.", "We haven't compared a gradient at Pt1, Pt2, Pt3, Pt4 and Pt5 with measurement, so the known error doesn't cover it."]}, "run_times": {"this_property": ["r²SCAN single point with electric field gradients (32 atoms, 256 k-points, spin-polarised): 1.9 min on 16 vCPUs (Intel Xeon).", "r²SCAN single point with electric field gradients on a coarser k-mesh as a check (32 atoms, 128 k-points, spin-polarised): 2.4 min on 16 vCPUs (Intel Xeon).", "r²SCAN single point (32 atoms, 576 k-points, spin-polarised): 4.3 min on 16 vCPUs (Intel Xeon).", "Together these used 2.3 vCPU-hours."]}}